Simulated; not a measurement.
{"formula": "K3UNb2O9", "space_group": "P-3m1", "property": "relaxed structure and formation energy", "method": {"name": "r²SCAN+U (U = 1 eV on uranium)", "program": "dft", "known_error": "On oxides and halides of Ce and uranium in our tests, it missed measured formation enthalpies by 0.04 eV per atom on average."}, "notes": ["A learned potential took the relaxation's first steps, and DFT finished it. No distortion of lower symmetry was looked for, except any that an order of spins or orbitals brings, so the crystal may be unstable against one.", "The values with spin–orbit coupling rest on a further run, with no atom moved and the spins started along c. All the others leave it out.", "The hull is built from a list of measured and predicted phases of these elements, in the same method. Most of those were relaxed by a learned potential and then loosely by DFT, which in a few left the potential's cell as it was.", "The energies of the metals with a U, and of O₂, F₂ and Cl₂, each have a shift that is fitted to measured formation enthalpies.", "A label such as K1 counts that element's sites, in the structure's order.", "The formation energy is relative to bcc K, uranium's fitted energy, bcc Nb and O₂'s fitted energy.", "Our list of phases has no other structure of this formula, so none was compared.", "The moments on uranium are the spins alone, without the orbital moment, which opposes the spin and is usually as large or larger. The real moments on uranium, and their order, may be quite different, or they may vanish.", "Uranium has no stable isotope, so this crystal is radioactive.", "The formation energy isn't corrected for spin–orbit coupling.", "In our tests on UO₂, CeO₂ and CeF₃, the gap in r²SCAN+U was about 1 to 3 eV too narrow (against the measured gaps in Chen and Kaltsoyannis, J. Phys. Chem. C 126, 11426, 2022; Lukens et al., Chemical Science, 2023; and Itoh et al., Journal of Luminescence, 2009).", "With spin–orbit coupling a gap in r²SCAN+U is usually too narrow, so it needn't be nearer the real one than the gap without.", "r²SCAN+U can choose the wrong magnetic order, or give one to a crystal that really has none."], "caution": "Some of these results are doubtful; see the notes after them.", "structure": {"cell": {"a": 5.793, "c": 7.115}, "sites": [["K", "1a", 0, 0, 0], ["K", "2d", "1/3", "2/3", 0.3308], ["U", "1b", 0, 0, 0.5], ["Nb", "2d", "1/3", "2/3", 0.8428], ["O", "3e", 0.5, 0, 0], ["O", "6i", 0.1735, 0.8265, 0.6775]], "relaxed_in": "r²SCAN+U (U = 1 eV on uranium)", "before_relaxation": {"source": "a calculated one from the Alexandria database", "space_group": "P-3m1", "cell": {"a": 5.859, "c": 7.193}, "sites": [["K", "1a", 0, 0, 0], ["K", "2d", "1/3", "2/3", 0.3312], ["U", "1b", 0, 0, 0.5], ["Nb", "2d", "1/3", "2/3", 0.8423], ["O", "3e", 0.5, 0, 0], ["O", "6i", 0.1719, 0.8281, 0.6752]]}}, "values": {"formation_energy_eV_per_atom": -2.951, "energy_above_hull_meV_per_atom": 19, "band_gap_eV": 1.83, "gap_is_direct": true, "least_direct_gap_eV": 1.83, "density_g_per_cm3": 5.5, "volume_Å3_per_atom": 13.78, "magnetic_order": "ferromagnetic", "kind_of_order_is_decided_in_this_method": false, "net_moment_μB_per_formula_unit": 1.0, "band_gap_with_spin_orbit_eV": 1.65, "dimensions_of_bonding": 3, "is_polar": false, "nearest_neighbours_Å": {"Nb–O": 1.99, "U–O": 2.15, "K–O": 2.88}, "neighbours": {"K1": "12 O (6 at 2.88 and 6 at 2.90 Å) [KO₁₂ cuboctahedron]", "K2": "12 O (3 at 2.89, 6 at 2.90 and 3 at 2.94 Å) [KO₁₂ cuboctahedron]", "U": "6 O at 2.15 Å [UO₆ octahedron]", "Nb": "6 O (3 at 1.99 and 3 at 2.01 Å) [NbO₆ octahedron]", "O1": "2 Nb at 2.01 Å (180° apart) and 4 K (2 at 2.89 and 2 at 2.90 Å)", "O2": "1 Nb at 1.99 Å, 1 U at 2.15 Å and 4 K (1 at 2.88, 2 at 2.90 and 1 at 2.94 Å)"}, "shortest_distances_of_other_pairs_Å": {"K–Nb": 3.47, "K–U": 3.55}, "lowest_mixture_of_other_formulas": [{"formula": "KNbO3", "space_group": "R3m", "share_of_atoms": 0.667, "formation_energy_eV_per_atom": -2.866, "structure_is_from": "the Materials Project"}, {"formula": "KUO3", "space_group": "Pm-3m", "share_of_atoms": 0.333, "formation_energy_eV_per_atom": -3.177, "structure_is_from": "the Materials Project"}], "energy_above_that_mixture_meV_per_atom": 19}, "notes_on_the_results": {"notes": ["Another state ties with parallel spins, which are shown by convention.", "The lowest orders that were compared lie within 1 meV per magnetic atom of each other, so in this method the crystal would order only below about 10 K, if at all, unless other pairs of spins couple more strongly.", "Through its 6 O, U shares corners with 6 Nb. Through its 6 O, Nb shares corners with 3 U and 3 Nb (Nb–O–Nb 180°). That count leaves out K.", "The magnetic order is undecided, since the lowest states are too close to rank with confidence.", "Occupations of the f shells' natural orbitals, out of 1 for each spin, with U = 1 eV on uranium: U, majority 1.00, 0.21 × 3, 0.09 × 2, 0.08 and minority 0.17 × 2, 0.16, 0.08 × 3, 0.00. These 5f orbitals are found without spin–orbit coupling, which would mix them, so the real states are combinations of them.", "The electrons with a U may settle in several states, and this is the lowest that a search found in this cell.", "The band gap is direct, at Γ. Both edges of the gap belong to the majority spin. The valence bands are as high at K, to within 0.01 eV."]}, "run_times": {"relaxation_and_ground_state": ["The learned potential PET-OMat, first guess at the structure, which DFT may not use (15 atoms): 13 s on 4 vCPUs (AMD EPYC).", "r²SCAN+U single point, 7 runs: from 6 s (15 atoms, 4×4×4 k-mesh, light settings) to 33 s (15 atoms, 4×4×4 k-mesh, spin-polarised) on 4 vCPUs, summing to 1.9 min.", "r²SCAN+U single point, 5 runs (spin-polarised): from 8 s (30 atoms, 32 k-points, light settings) to 42 s (30 atoms, 144 k-points) on 16 vCPUs (AMD EPYC), summing to 82 s.", "r²SCAN+U search for the lowest filling of the orbitals, 2 runs (15 atoms, 18 k-points, spin-polarised, light settings): 10 to 71 s each on 4 vCPUs (Intel Xeon).", "r²SCAN+U relaxation (15 atoms, 4×4×4 k-mesh, spin-polarised, 7 steps): 40 s on 16 vCPUs (Intel Xeon).", "r²SCAN+U single point with band energies, 2 runs (15 atoms, 288 k-points, spin-polarised): 11 s (bands at 39 k-points) and 13 s (bands at 7 k-points) on 16 vCPUs.", "r²SCAN+U single point with band energies (15 atoms, 36 k-points, bands at 11 k-points, spin-polarised): 25 s on 4 vCPUs (Intel Xeon).", "r²SCAN+U+SOC single point with band energies, 2 runs (15 atoms, 36 k-points): 19 s (bands at 11 k-points) and 93 s (with a search for the band edges over many further k-points) on 16 vCPUs (AMD EPYC).", "Together these used 84 vCPU-minutes."]}}